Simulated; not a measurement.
{"formula": "YNi4B", "space_group": "P6/mmm", "property": "surface energy and work function", "of": {"face": "(1 0 -1 0)", "terminations": ["Y2Ni2, with NiB at 1.43 Å beneath it as cut", "NiB, with 4 Ni at 0.71 Å beneath it as cut"]}, "method": {"name": "r²SCAN on a slab", "program": "dft", "known_error": "In our r²SCAN tests, work functions were 0.2 eV too low on average and up to 0.7 (37 faces of 16 crystals), and five elements' mean surface energies within 21% of measurement; compounds' are untested."}, "notes": ["The slab has no spin, so any moment that Ni would take up at the face is left out.", "The surface stress is rough: in our test on one face of a metal, it went from 0.8 to 1.9 N/m with the mesh and the thickness.", "The cut breaks 32.3 Y–Ni (2.86 to 3.19 Å), 20.6 Ni–Ni (2.46 to 2.86 Å), 8.8 Y–B (2.86 Å) and 5.9 Ni–B (2.02 Å) bonds per nm², for the two new faces together.", "The slab's two sides differ, so its energy and stress are their means, and any pair of numbers is in the order of the terminations.", "The slab is bare and stoichiometric. A learned potential (PET-OMat) chose its cut and starting positions, from which r²SCAN relaxed it, with its middle held. A reconstruction may have been missed, and no other thickness was tried."], "structure": {"cell": {"a": 4.946, "c": 6.882}, "sites": [["Y", "1a", 0, 0, 0], ["Y", "1b", 0, 0, 0.5], ["Ni", "2c", "1/3", "2/3", 0], ["Ni", "6i", 0.5, 0, 0.2918], ["B", "2d", "1/3", "2/3", 0.5]], "relaxed_in": "r²SCAN", "starting_structure": "a calculated one from the Materials Project", "slab": {"atoms": 36, "thickness_A": 12.8, "surface_cell": {"a": 4.95, "b": 6.88, "gamma": 90.0}}}, "values": {"mean_surface_energy_J_per_m2": 2.18, "work_function_eV": [3.86, 5.19], "mean_tensile_surface_stress_averaged_over_directions_N_per_m": 1.6, "outer_atoms_move_out_from_slab_middle_A": [{"Ni": -0.04, "Y": {"least": -0.25, "greatest": 0.08}}, {"Ni": -0.38, "B": -0.14}]}, "ground_state": {"method": "r²SCAN", "program": "dft", "energy_above_hull_meV_per_atom": 0, "magnetic_order": "none"}, "run_times": {"this_property": ["The learned potential PET-OMat, first guess at the structure, which DFT may not use (12 atoms): 12 s on 4 vCPUs (AMD EPYC).", "The learned potential PET-OMat, screening and relaxations of candidate slabs, 3 runs (at most 112 atoms): from 63 s (1 face) to 2.9 min (12 faces) on 16 vCPUs (AMD EPYC), summing to 5.1 min.", "r²SCAN relaxation in a fixed cell, 4 runs (cell with vacuum): from 17 s (24 atoms, 64 k-points, 4 steps) to 2.4 min (72 atoms, 20 k-points, 5 steps) on 16 vCPUs (AMD EPYC), summing to 5.2 min.", "r²SCAN single point, 3 runs: from 23 s (12 atoms, 1,210 k-points) to 2.2 min (12 atoms, 1,408 k-points) on 4 vCPUs (AMD EPYC), summing to 3.5 min.", "r²SCAN single point, 5 runs: from 62 s (12 atoms, 2,178 k-points) to 2.5 min (72 atoms, 42 k-points, cell with vacuum) on 16 vCPUs (AMD EPYC), summing to 7.9 min.", "Together these used 5.1 vCPU-hours.", "These runs were for 4 cuts of its faces together."]}}